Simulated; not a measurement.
{"material": "Pt₃In on AlN(0001)", "family": "contacts to nitride semiconductors", "design": {"semiconductor": "AlN", "face": "(0001)", "contact": "Pt3In"}, "name": "Pt₃In on AlN(0001)", "semiconductor": "AlN", "semiconductor_face": "(0001)", "contact": "Pt3In", "contact_structure": "relaxed from COD 9009698", "contact_space_group": "Pm-3m", "spin": "none, so any magnetic order is left out", "terminating_element": null, "segregated_element": null, "method": "Periodic cells of alternating semiconductor and contact, each with two interfaces and its own orientation of the contact, which takes the strain. The learned potential PET-MAD chose each cell's endings and arrangement. Our DFT code then relaxed all but the semiconductor's middle in r²SCAN (PAW, 480 eV). A barrier joins r²SCAN's Fermi level to the bulk's HSE06 band edges through the electrostatic potential in that middle, with spin–orbit coupling in the valence edge. It is the named face's, and the interface energy is the mean of that face's and the opposite one's. The interface energy is against the bulk semiconductor and the strained contact, whose strain energy is the learned potential's, at the chemical potentials given, which are in the middle of any range that is left free, and against the pure element for any added atoms. That with no reservoir has each cell at the potentials that favour it least, of those that the two crystals allow. A relaxation has settled once its forces are under 0.12 eV/Å and the next step promises under 0.03 eV, or once they are under 0.35 eV/Å and two steps have gained under 0.03 eV.", "check_against_measurements": {"summary": "This method failed its comparison with measurements on such contacts. Against published electron barriers of 13 contacts on GaN and AlN, it was 1.16 eV off (root mean square), though studies of n-type and p-type layers differ by more than that among themselves. Within one study, the difference between two contacts was 1.00 eV off, which is worse than the 0.42 eV of predicting none. AlGaN₂, BN, most compounds and interface energies are unchecked. That comparison came before the search was made to favour stoichiometric faces, and a rerun of most of its cases was still worse than predicting none. The calculated gaps of GaN and AlN are 3.15 and 5.61 eV, against a measured 3.43 (Liu et al., MRS Proceedings) and 6.02 (Physical Review B 82, 075208, 2010). So these values are this method's, and aren't known to be a real contact's.", "properties": {}}, "notes": ["on this polar face the barrier is rough, as the potential's slope in the semiconductor's middle is followed in a straight line to the face", "every interface is clean and at 0 K; the search lets the outer 3 to 4 Å of each crystal mix, which for a reactive metal can take up most or all of the contact, as that may be only 11 Å thick", "the search is short and can miss the lowest arrangement, and the barriers have no image lowering or band bending", "the k-mesh is shifted to leave out the zone's centre, so states at a band's very edge aren't sampled; a negative barrier means that the Fermi level lies in the band, and its size is rough", "VASP supplied the band edges' small steps from the k-mesh to the true extrema, and the spin–orbit shift", "in choosing the cells, any more or less N than a stoichiometric face has was priced at whichever end of the semiconductor's range of chemical potentials favours it least", "the search could add or remove outer atoms, so the element that meets the contact needn't be the one that usually ends this face"], "electron_barrier_eV": 3.15, "hole_barrier_eV": 2.46, "hse06_band_gap_eV": 5.61, "interface_energy_J_per_m2": 1.87, "interface_energy_with_no_reservoir_J_per_m2": 1.9, "values_are": "means over the cells", "cells_without_a_result": 0, "barrier_standard_error_eV": 0.2, "barrier_standard_error_is": "from these cells' scatter", "chemical_potentials_against_the_elements_eV": {"Al": -1.63, "N": -1.63, "Pt": -0.29, "In": -0.87}, "cells": [{"contact_face": "(100)", "contact_strains_percent": [-1.5, -5.2], "area_angstrom2": 75.2, "formula": "Al81In20N81Pt59", "electron_barrier_eV": 3.34, "hole_barrier_eV": 2.26, "interface_energy_J_per_m2": 1.67, "rough_electron_barrier_at_the_opposite_face_eV": 3.73, "k_mesh": [6, 2, 1], "largest_force_eV_per_angstrom": 0.038, "relaxation_settled": true, "thickest_mixed_layer_angstrom": 0.0, "contact_atoms": 79, "contact_atoms_over_3.6_angstrom_from_the_semiconductors": 60, "structure_from_the_learned_potential": {"lattice_angstrom": [[0.0, 5.38, 0.0], [-13.977, -2.69, 0.0], [-6.843, -3.472, 39.569]], "species": ["Pt", "Pt", "Pt", "Pt", "Pt", "Pt", "Pt", "Pt", "Pt", "Pt", "In", "Pt", "Pt", "In", "In", "Pt", "Pt", "In", "In", "N", "N", "N", "N", "N", "N", "N", "N", "N", "Al", "Al", "Al", "Al", "Al", "Al", "Al", "Al", "Al", "N", "N", "N", "N", "N", "N", "N", "N", "N", "Al", "Al", "Al", "Al", "Al", "Al", "Al", "Al", "Al", "N", "N", "N", "N", "N", "N", "N", "N", "N", "Al", "Al", "Al", "Al", "Al", "Al", "Al", "Al", "Al", "N", "N", "N", "N", "N", "N", "N", "N", "N", "Al", "Al", "Al", "Al", "Al", "Al", "Al", "Al", "Al", "N", "N", "N", "N", "N", "N", "N", "N", "N", "Al", "Al", "Al", "Al", "Al", "Al", "Al", "Al", "Al", "N", "N", "N", "N", "N", "N", "N", "N", "N", "Al", "Al", "Al", "Al", "Al", "Al", "Al", "Al", "Al", "N", "N", "N", "N", "N", "N", "N", "N", "N", "Al", "Al", "Al", "Al", "Al", "Al", "Al", "Al", "Al", "N", "N", "N", "N", "N", "N", "N", "N", "N", "Al", "Al", "Al", "Al", "Al", "Al", "Al", "Al", "Al", "N", "N", "N", "N", "N", "N", "N", "N", "N", "Al", "Al", "Al", "Al", "Al", "Al", "Al", "Al", "Al", "Pt", "Pt", "Pt", "Pt", "Pt", "Pt", "Pt", "Pt", "Pt", "Pt", "In", "In", "In", "In", "In", "Pt", "Pt", "Pt", "Pt", "Pt", "Pt", "Pt", "Pt", "Pt", "Pt", "Pt", "Pt", "Pt", "Pt", "Pt", "In", "In", "In", "In", "In", "Pt", "Pt", "Pt", "Pt", "Pt", "Pt", "Pt", "Pt", "Pt", "Pt", "Pt", "Pt", "Pt", "Pt", "Pt", "In", "In", "In", "In", "In", "Pt", "Pt", "Pt", "Pt", "Pt"], "cartesian_positions_angstrom": [[-9.796, -1.334, -14.572], [-4.182, 1.356, -14.571], [-4.187, 4.052, -14.566], [-9.79, 1.363, -14.564], [-12.578, 1.378, -14.473], [-1.402, 4.066, -14.474], [-1.403, 1.353, -14.466], [-12.578, -1.333, -14.465], [-6.985, 1.359, -14.408], [-6.993, -1.331, -14.406], [-13.979, -2.672, -12.491], [-3.082, 0.022, -12.399], [-10.898, 2.717, -12.398], [-8.125, 2.696, -12.344], [-5.853, 0.011, -12.342], [-4.881, 2.692, -12.321], [-9.102, -0.003, -12.322], [-2.185, 2.725, -12.313], [-11.795, 0.04, -12.311], [-0.001, 0.0, -10.298], [-10.877, 2.685, -10.236], [-3.099, -0.005, -10.235], [-1.57, 2.686, -10.227], [-12.408, -0.003, -10.226], [-6.2, -0.004, -10.189], [-4.677, 2.682, -10.193], [-7.777, 2.686, -10.191], [-9.298, -0.008, -10.193], [-13.977, -0.894, -9.703], [-12.423, 1.798, -9.687], [-1.554, 4.487, -9.687], [-4.646, 4.472, -9.658], [-9.331, 1.782, -9.658], [-7.752, -0.9, -9.653], [-6.224, 1.791, -9.653], [-3.126, 1.773, -9.648], [-10.851, -0.917, -9.649], [0.0, 1.79, -7.795], [-12.43, 1.797, -7.78], [-1.546, 4.486, -7.78], [-4.648, 4.479, -7.753], [-9.328, 1.789, -7.753], [-3.109, 1.787, -7.754], [-10.868, -0.902, -7.754], [-6.216, 1.792, -7.747], [-7.761, -0.898, -7.747], [-1.55, 2.69, -7.188], [-12.426, 0.0, -7.188], [-13.977, -2.686, -7.181], [-7.77, 2.688, -7.169], [-6.207, -0.002, -7.17], [-9.314, -0.003, -7.165], [-4.663, 2.687, -7.165], [-10.876, 2.685, -7.167], [-3.1, -0.005, -7.167], [-12.427, 0.0, -5.282], [-9.32, -0.002, -5.266], [-10.876, 2.688, -5.269], [-6.209, -0.003, -5.267], [-7.768, 2.687, -5.267], [-3.101, -0.002, -5.269], [-4.657, 2.688, -5.266], [-0.0, 0.001, -5.279], [-1.55, 2.69, -5.282], [-0.0, 1.793, -4.684], [-10.874, -0.897, -4.683], [-12.426, 1.791, -4.683], [-7.764, -0.899, -4.682], [-9.32, 1.792, -4.68], [-4.658, 4.481, -4.68], [-6.213, 1.791, -4.681], [-1.551, 4.481, -4.682], [-3.104, 1.793, -4.683], [0.0, 1.793, -2.781], [-10.871, -0.897, -2.781], [-12.424, 1.793, -2.781], [-7.765, -0.897, -2.781], [-9.318, 1.793, -2.781], [-4.659, 4.483, -2.781], [-6.212, 1.793, -2.781], [-1.553, 4.483, -2.781], [-3.106, 1.793, -2.781], [-12.424, 0.0, -2.193], [-9.318, 0.0, -2.193], [-10.871, 2.69, -2.193], [-6.212, 0.0, -2.193], [-7.765, 2.69, -2.193], [-3.106, 0.0, -2.193], [-4.659, 2.69, -2.193], [0.0, 0.0, -2.193], [-1.553, 2.69, -2.193], [-12.424, 0.0, -0.294], [-9.318, 0.0, -0.294], [-10.871, 2.69, -0.294], [-6.212, 0.0, -0.294], [-7.765, 2.69, -0.294], [-3.106, 0.0, -0.294], [-4.659, 2.69, -0.294], [0.0, 0.0, -0.294], [-1.553, 2.69, -0.294], [0.0, 1.793, 0.294], [-10.871, -0.897, 0.294], [-12.424, 1.793, 0.294], [-7.765, -0.897, 0.294], [-9.318, 1.793, 0.294], [-4.659, 4.483, 0.294], [-6.212, 1.793, 0.294], [-1.553, 4.483, 0.294], [-3.106, 1.793, 0.294], [0.0, 1.793, 2.193], [-10.871, -0.897, 2.193], [-12.424, 1.793, 2.193], [-7.765, -0.897, 2.193], [-9.318, 1.793, 2.193], [-4.659, 4.483, 2.193], [-6.212, 1.793, 2.193], [-1.553, 4.483, 2.193], [-3.106, 1.793, 2.193], [-12.424, 0.0, 2.781], [-9.318, 0.0, 2.781], [-10.871, 2.69, 2.781], [-6.212, 0.0, 2.781], [-7.765, 2.69, 2.781], [-3.106, 0.0, 2.781], [-4.659, 2.69, 2.781], [0.0, 0.0, 2.781], [-1.553, 2.69, 2.781], [-12.424, 0.0, 4.685], [-9.318, 0.001, 4.684], [-10.871, 2.69, 4.68], [-6.212, 0.0, 4.682], [-7.766, 2.69, 4.681], [-3.105, 0.0, 4.681], [-4.659, 2.69, 4.682], [-0.0, 0.0, 4.68], [-1.553, 2.691, 4.684], [-0.002, 1.791, 5.272], [-10.87, -0.898, 5.272], [-12.424, 1.797, 5.27], [-7.765, -0.897, 5.272], [-9.319, 1.795, 5.272], [-4.658, 4.484, 5.27], [-6.214, 1.794, 5.27], [-1.552, 4.485, 5.272], [-3.107, 1.792, 5.272], [-6.215, 1.796, 7.172], [-4.656, -0.893, 7.172], [-12.424, 1.8, 7.173], [-3.108, 1.792, 7.176], [-10.869, -0.9, 7.176], [-0.002, 1.79, 7.176], [-1.551, 4.487, 7.176], [-7.763, -0.897, 7.176], [-9.32, 1.798, 7.176], [-12.424, 0.007, 7.745], [-4.662, 2.694, 7.755], [-1.555, 2.694, 7.755], [-6.209, 0.003, 7.756], [-9.316, 0.005, 7.756], [-7.768, 2.689, 7.769], [-3.103, -0.001, 7.77], [-13.975, 2.688, 7.776], [-10.873, 2.688, 7.775], [-12.424, 0.005, 9.646], [-1.552, 2.689, 9.662], [-9.32, -0.001, 9.663], [-4.658, 2.691, 9.666], [-6.215, 0.0, 9.669], [-7.762, 2.68, 9.69], [-3.111, -0.01, 9.693], [-10.875, 2.678, 9.705], [-13.975, 2.678, 9.706], [-10.876, -0.872, 10.268], [-13.973, -0.872, 10.269], [-3.108, 1.809, 10.295], [-7.766, -0.882, 10.298], [-6.208, 1.796, 10.318], [-4.666, -0.896, 10.322], [-9.32, 1.779, 10.366], [-1.554, 4.468, 10.369], [-12.426, 1.768, 10.377], [-13.841, 0.671, 12.489], [-11.035, 0.67, 12.488], [-5.426, 0.608, 12.514], [-5.469, 3.298, 12.515], [-2.674, 3.35, 12.523], [-8.224, 0.656, 12.524], [-11.045, -2.041, 12.537], [-2.629, 0.648, 12.544], [-8.265, 3.335, 12.545], [-13.827, -2.04, 12.538], [-9.63, -0.738, 14.593], [-1.262, 1.953, 14.594], [-6.862, 1.928, 14.622], [-4.032, -0.76, 14.623], [-12.436, 1.935, 14.625], [-12.434, -0.752, 14.626], [-4.07, 1.927, 14.643], [-6.821, -0.764, 14.645], [-9.654, 1.946, 14.668], [-1.24, 4.637, 14.67], [-11.039, -2.105, 16.724], [-8.243, 0.577, 16.712], [-2.65, 0.583, 16.723], [-13.83, 0.578, 16.711], [-5.444, 3.264, 16.721], [-13.832, -2.105, 16.725], [-11.042, 0.578, 16.713], [-5.447, 0.574, 16.722], [-2.653, 3.268, 16.715], [-8.245, 3.272, 16.721], [-12.435, 1.927, 18.803], [-9.64, -0.764, 18.806], [-4.046, -0.765, 18.806], [-1.253, 1.926, 18.806], [-6.846, 1.925, 18.801], [-12.438, -0.762, 18.81], [-9.639, 1.924, 18.806], [-4.05, 1.925, 18.811], [-1.247, 4.613, 18.806], [-6.842, -0.766, 18.806], [-11.042, -2.11, 20.888], [-8.238, 0.579, 20.889], [-2.646, 0.577, 20.888], [-13.832, 0.579, 20.898], [-5.45, 3.27, 20.892], [-13.833, -2.111, 20.898], [-11.043, 0.578, 20.888], [-5.452, 0.578, 20.891], [-2.646, 3.27, 20.888], [-8.238, 3.27, 20.89], [-12.45, 1.925, 22.994], [-9.624, -0.764, 22.974], [-4.063, -0.763, 22.976], [-1.236, 1.924, 22.993], [-6.842, 1.93, 22.99], [-12.446, -0.764, 22.987], [-9.639, 1.925, 22.941], [-4.045, 1.926, 22.942], [-1.24, 4.614, 22.987], [-6.844, -0.762, 23.005]]}, "structure_relaxed_in_r2scan": {"lattice_angstrom": [[0.0, 5.38, 0.0], [-13.977, -2.69, 0.0], [-6.843, -3.47, 39.622]], "species": ["Pt", "Pt", "Pt", "Pt", "Pt", "Pt", "Pt", "Pt", "Pt", "Pt", "In", "Pt", "Pt", "In", "In", "Pt", "Pt", "In", "In", "N", "N", "N", "N", "N", "N", "N", "N", "N", "Al", "Al", "Al", "Al", "Al", "Al", "Al", "Al", "Al", "N", "N", "N", "N", "N", "N", "N", "N", "N", "Al", "Al", "Al", "Al", "Al", "Al", "Al", "Al", "Al", "N", "N", "N", "N", "N", "N", "N", "N", "N", "Al", "Al", "Al", "Al", "Al", "Al", "Al", "Al", "Al", "N", "N", "N", "N", "N", "N", "N", "N", "N", "Al", "Al", "Al", "Al", "Al", "Al", "Al", "Al", "Al", "N", "N", "N", "N", "N", "N", "N", "N", "N", "Al", "Al", "Al", "Al", "Al", "Al", "Al", "Al", "Al", "N", "N", "N", "N", "N", "N", "N", "N", "N", "Al", "Al", "Al", "Al", "Al", "Al", "Al", "Al", "Al", "N", "N", "N", "N", "N", "N", "N", "N", "N", "Al", "Al", "Al", "Al", "Al", "Al", "Al", "Al", "Al", "N", "N", "N", "N", "N", "N", "N", "N", "N", "Al", "Al", "Al", "Al", "Al", "Al", "Al", "Al", "Al", "N", "N", "N", "N", "N", "N", "N", "N", "N", "Al", "Al", "Al", "Al", "Al", "Al", "Al", "Al", "Al", "Pt", "Pt", "Pt", "Pt", "Pt", "Pt", "Pt", "Pt", "Pt", "Pt", "In", "In", "In", "In", "In", "Pt", "Pt", "Pt", "Pt", "Pt", "Pt", "Pt", "Pt", "Pt", "Pt", "Pt", "Pt", "Pt", "Pt", "Pt", "In", "In", "In", "In", "In", "Pt", "Pt", "Pt", "Pt", "Pt", "Pt", "Pt", "Pt", "Pt", "Pt", "Pt", "Pt", "Pt", "Pt", "Pt", "In", "In", "In", "In", "In", "Pt", "Pt", "Pt", "Pt", "Pt"], "cartesian_positions_angstrom": [[-9.799, -1.335, -14.586], [-4.177, 1.354, -14.592], [-4.181, 4.051, -14.581], [-9.796, 1.362, -14.584], [-12.581, 1.382, -14.464], [-1.394, 4.072, -14.472], [-1.396, 1.355, -14.448], [-12.581, -1.335, -14.459], [-6.984, 1.359, -14.381], [-6.99, -1.331, -14.394], [-13.977, -2.671, -12.47], [-3.089, 0.038, -12.402], [-10.892, 2.715, -12.402], [-8.12, 2.708, -12.31], [-5.858, 0.002, -12.309], [-4.912, 2.682, -12.352], [-9.067, 0.006, -12.351], [-2.212, 2.742, -12.302], [-11.767, 0.037, -12.302], [-0.001, -0.001, -10.293], [-10.872, 2.685, -10.23], [-3.105, -0.006, -10.23], [-1.574, 2.688, -10.225], [-12.404, -0.002, -10.225], [-6.2, -0.003, -10.163], [-4.682, 2.684, -10.202], [-7.778, 2.687, -10.164], [-9.296, -0.007, -10.2], [-13.977, -0.891, -9.708], [-12.42, 1.8, -9.687], [-1.557, 4.49, -9.686], [-4.648, 4.471, -9.65], [-9.33, 1.781, -9.651], [-7.754, -0.897, -9.642], [-6.224, 1.793, -9.643], [-3.132, 1.774, -9.651], [-10.846, -0.916, -9.65], [-0.0, 1.791, -7.794], [-12.431, 1.797, -7.776], [-1.546, 4.487, -7.776], [-4.647, 4.477, -7.743], [-9.33, 1.788, -7.744], [-3.11, 1.788, -7.752], [-10.868, -0.902, -7.751], [-6.213, 1.793, -7.735], [-7.764, -0.897, -7.734], [-1.551, 2.69, -7.19], [-12.426, 0.0, -7.19], [-13.977, -2.686, -7.182], [-7.77, 2.686, -7.168], [-6.207, -0.003, -7.168], [-9.316, -0.003, -7.16], [-4.661, 2.687, -7.16], [-10.877, 2.685, -7.167], [-3.1, -0.004, -7.167], [-12.427, 0.001, -5.281], [-9.32, -0.002, -5.261], [-10.876, 2.688, -5.267], [-6.209, -0.003, -5.264], [-7.768, 2.687, -5.264], [-3.101, -0.002, -5.267], [-4.656, 2.688, -5.261], [-0.0, 0.003, -5.278], [-1.55, 2.69, -5.281], [-0.0, 1.794, -4.686], [-10.874, -0.897, -4.684], [-12.427, 1.792, -4.684], [-7.764, -0.899, -4.682], [-9.32, 1.792, -4.681], [-4.657, 4.482, -4.681], [-6.213, 1.791, -4.682], [-1.55, 4.482, -4.684], [-3.103, 1.793, -4.684], [0.0, 1.793, -2.781], [-10.871, -0.897, -2.781], [-12.424, 1.793, -2.781], [-7.765, -0.897, -2.781], [-9.318, 1.793, -2.781], [-4.659, 4.483, -2.781], [-6.212, 1.793, -2.781], [-1.553, 4.483, -2.781], [-3.106, 1.793, -2.781], [-12.424, 0.0, -2.193], [-9.318, 0.0, -2.193], [-10.871, 2.69, -2.193], [-6.212, 0.0, -2.193], [-7.765, 2.69, -2.193], [-3.106, 0.0, -2.193], [-4.659, 2.69, -2.193], [0.0, 0.0, -2.193], [-1.553, 2.69, -2.193], [-12.424, 0.0, -0.294], [-9.318, 0.0, -0.294], [-10.871, 2.69, -0.294], [-6.212, 0.0, -0.294], [-7.765, 2.69, -0.294], [-3.106, 0.0, -0.294], [-4.659, 2.69, -0.294], [0.0, 0.0, -0.294], [-1.553, 2.69, -0.294], [0.0, 1.793, 0.294], [-10.871, -0.897, 0.294], [-12.424, 1.793, 0.294], [-7.765, -0.897, 0.294], [-9.318, 1.793, 0.294], [-4.659, 4.483, 0.294], [-6.212, 1.793, 0.294], [-1.553, 4.483, 0.294], [-3.106, 1.793, 0.294], [0.0, 1.793, 2.193], [-10.871, -0.897, 2.193], [-12.424, 1.793, 2.193], [-7.765, -0.897, 2.193], [-9.318, 1.793, 2.193], [-4.659, 4.483, 2.193], [-6.212, 1.793, 2.193], [-1.553, 4.483, 2.193], [-3.106, 1.793, 2.193], [-12.424, 0.0, 2.781], [-9.318, 0.0, 2.781], [-10.871, 2.69, 2.781], [-6.212, 0.0, 2.781], [-7.765, 2.69, 2.781], [-3.106, 0.0, 2.781], [-4.659, 2.69, 2.781], [0.0, 0.0, 2.781], [-1.553, 2.69, 2.781], [-12.424, -0.001, 4.685], [-9.317, -0.0, 4.684], [-10.87, 2.688, 4.679], [-6.212, -0.001, 4.683], [-7.766, 2.688, 4.68], [-3.105, -0.002, 4.68], [-4.659, 2.689, 4.683], [-0.001, -0.002, 4.679], [-1.554, 2.689, 4.684], [-0.002, 1.789, 5.268], [-10.869, -0.901, 5.268], [-12.424, 1.796, 5.267], [-7.765, -0.9, 5.27], [-9.318, 1.793, 5.271], [-4.657, 4.483, 5.268], [-6.214, 1.793, 5.268], [-1.552, 4.483, 5.272], [-3.106, 1.789, 5.269], [-6.217, 1.793, 7.168], [-4.654, -0.896, 7.168], [-12.424, 1.797, 7.166], [-3.107, 1.786, 7.171], [-10.867, -0.906, 7.167], [-0.003, 1.784, 7.167], [-1.551, 4.482, 7.175], [-7.763, -0.904, 7.171], [-9.32, 1.792, 7.175], [-12.424, 0.0, 7.732], [-4.66, 2.689, 7.748], [-1.554, 2.687, 7.753], [-6.21, -0.001, 7.75], [-9.316, -0.003, 7.753], [-7.768, 2.684, 7.772], [-3.103, -0.006, 7.772], [-13.974, 2.683, 7.772], [-10.873, 2.683, 7.772], [-12.424, -0.011, 9.611], [-1.548, 2.672, 9.646], [-9.322, -0.017, 9.648], [-4.651, 2.68, 9.644], [-6.219, -0.01, 9.646], [-7.759, 2.671, 9.686], [-3.111, -0.019, 9.687], [-10.874, 2.671, 9.69], [-13.973, 2.67, 9.691], [-10.884, -0.88, 10.251], [-13.964, -0.879, 10.252], [-3.105, 1.802, 10.286], [-7.766, -0.889, 10.288], [-6.196, 1.785, 10.295], [-4.673, -0.907, 10.299], [-9.322, 1.762, 10.349], [-1.549, 4.451, 10.349], [-12.423, 1.746, 10.345], [-13.836, 0.703, 12.477], [-11.037, 0.695, 12.47], [-5.435, 0.645, 12.508], [-5.463, 3.336, 12.514], [-2.667, 3.365, 12.518], [-8.227, 0.674, 12.527], [-11.035, -2.009, 12.544], [-2.634, 0.667, 12.553], [-8.261, 3.357, 12.549], [-13.842, -2.001, 12.543], [-9.628, -0.744, 14.637], [-1.266, 1.95, 14.637], [-6.864, 1.938, 14.656], [-4.033, -0.752, 14.654], [-12.437, 1.95, 14.652], [-12.434, -0.735, 14.573], [-4.076, 1.935, 14.595], [-6.82, -0.753, 14.604], [-9.658, 1.935, 14.614], [-1.241, 4.629, 14.62], [-11.037, -2.094, 16.719], [-8.245, 0.584, 16.716], [-2.658, 0.591, 16.72], [-13.827, 0.59, 16.712], [-5.442, 3.279, 16.725], [-13.83, -2.094, 16.723], [-11.046, 0.591, 16.715], [-5.452, 0.592, 16.728], [-2.656, 3.276, 16.719], [-8.24, 3.275, 16.724], [-12.439, 1.932, 18.819], [-9.64, -0.764, 18.819], [-4.053, -0.761, 18.825], [-1.249, 1.926, 18.816], [-6.843, 1.927, 18.823], [-12.436, -0.757, 18.814], [-9.639, 1.923, 18.815], [-4.049, 1.928, 18.824], [-1.253, 4.613, 18.806], [-6.847, -0.764, 18.814], [-11.045, -2.109, 20.903], [-8.234, 0.578, 20.915], [-2.64, 0.58, 20.903], [-13.834, 0.581, 20.916], [-5.456, 3.274, 20.919], [-13.833, -2.109, 20.916], [-11.043, 0.579, 20.903], [-5.45, 0.576, 20.917], [-2.643, 3.273, 20.904], [-8.24, 3.276, 20.914], [-12.456, 1.924, 23.046], [-9.626, -0.764, 23.02], [-4.06, -0.764, 23.019], [-1.231, 1.925, 23.048], [-6.844, 1.932, 23.025], [-12.454, -0.765, 22.991], [-9.637, 1.926, 22.944], [-4.048, 1.926, 22.943], [-1.232, 4.616, 22.996], [-6.844, -0.761, 23.055]]}}, {"contact_face": "(110)", "contact_strains_percent": [3.1, -5.2], "area_angstrom2": 66.8, "formula": "Al72In13N72Pt38", "electron_barrier_eV": 2.95, "hole_barrier_eV": 2.66, "interface_energy_J_per_m2": 2.06, "rough_electron_barrier_at_the_opposite_face_eV": 3.82, "k_mesh": [6, 2, 1], "largest_force_eV_per_angstrom": 0.083, "relaxation_settled": true, "thickest_mixed_layer_angstrom": 0.0, "contact_atoms": 51, "contact_atoms_over_3.6_angstrom_from_the_semiconductors": 32, "structure_from_the_learned_potential": {"lattice_angstrom": [[0.0, 5.38, 0.0], [-12.424, 0.0, 0.0], [-1.972, -0.733, 35.412]], "species": ["Pt", "Pt", "Pt", "Pt", "Pt", "Pt", "Pt", "Pt", "In", "In", "In", "Pt", "Pt", "Pt", "In", "N", "N", "N", "N", "N", "N", "N", "N", "Al", "Al", "Al", "Al", "Al", "Al", "Al", "Al", "N", "N", "N", "N", "N", "N", "N", "N", "Al", "Al", "Al", "Al", "Al", "Al", "Al", "Al", "N", "N", "N", "N", "N", "N", "N", "N", "Al", "Al", "Al", "Al", "Al", "Al", "Al", "Al", "N", "N", "N", "N", "N", "N", "N", "N", "Al", "Al", "Al", "Al", "Al", "Al", "Al", "Al", "N", "N", "N", "N", "N", "N", "N", "N", "Al", "Al", "Al", "Al", "Al", "Al", "Al", "Al", "N", "N", "N", "N", "N", "N", "N", "N", "Al", "Al", "Al", "Al", "Al", "Al", "Al", "Al", "N", "N", "N", "N", "N", "N", "N", "N", "Al", "Al", "Al", "Al", "Al", "Al", "Al", "Al", "N", "N", "N", "N", "N", "N", "N", "N", "Al", "Al", "Al", "Al", "Al", "Al", "Al", "Al", "N", "N", "N", "N", "N", "N", "N", "N", "Al", "Al", "Al", "Al", "Al", "Al", "Al", "Al", "Pt", "Pt", "Pt", "Pt", "Pt", "Pt", "In", "In", "Pt", "Pt", "In", "Pt", "Pt", "Pt", "Pt", "Pt", "Pt", "Pt", "Pt", "Pt", "Pt", "In", "In", "In", "Pt", "Pt", "Pt", "Pt", "Pt", "Pt", "Pt", "Pt", "Pt", "In", "In", "In"], "cartesian_positions_angstrom": [[-3.114, 1.288, -14.618], [-11.351, 3.813, -14.621], [-7.295, 3.818, -14.615], [-3.116, 3.995, -14.495], [-7.409, 1.072, -14.347], [-11.229, 1.068, -14.338], [-0.894, 2.473, -13.29], [-5.327, 2.478, -13.293], [-9.32, 5.321, -12.608], [-5.832, 5.154, -12.476], [-0.379, 5.145, -12.472], [-7.954, 2.771, -12.29], [-10.698, 2.776, -12.289], [-3.106, 0.222, -12.243], [-3.111, 2.944, -11.859], [-9.319, -0.002, -10.335], [-6.18, 5.357, -10.287], [-0.034, 5.356, -10.284], [-7.757, 2.684, -10.228], [-10.879, 2.683, -10.225], [-4.575, 2.691, -10.132], [-1.638, 2.691, -10.132], [-3.106, 5.369, -10.105], [-6.165, 1.788, -9.75], [-0.048, 1.788, -9.748], [-7.763, 4.495, -9.735], [-10.874, 4.494, -9.733], [-9.318, 1.776, -9.724], [-4.665, 4.472, -9.595], [-1.548, 4.47, -9.593], [-3.106, 1.74, -9.463], [-6.213, 1.791, -7.803], [-12.423, 1.79, -7.802], [-10.869, 4.491, -7.809], [-7.766, 4.49, -7.81], [-9.318, 1.787, -7.803], [-1.544, 4.485, -7.704], [-4.668, 4.486, -7.705], [-3.106, 1.772, -7.617], [-7.767, 2.692, -7.219], [-10.869, 2.692, -7.219], [-9.317, 0.0, -7.207], [-6.229, 0.011, -7.179], [-12.407, 0.01, -7.178], [-4.682, 2.684, -7.148], [-1.53, 2.684, -7.147], [-3.106, 5.353, -7.102], [-9.318, -0.001, -5.292], [-10.867, 2.691, -5.297], [-6.223, 5.383, -5.273], [-7.768, 2.692, -5.297], [-3.106, 5.365, -5.223], [-4.673, 2.688, -5.25], [0.011, 0.004, -5.273], [-1.539, 2.687, -5.25], [-10.866, 4.48, -4.691], [0.011, 1.793, -4.681], [-7.77, 4.48, -4.691], [-9.318, 1.793, -4.699], [-4.671, 4.481, -4.674], [-6.224, 1.793, -4.681], [-1.541, 4.481, -4.674], [-3.106, 1.794, -4.682], [-10.871, 4.483, -2.781], [0.0, 1.793, -2.781], [-7.765, 4.483, -2.781], [-9.318, 1.793, -2.781], [-4.659, 4.483, -2.781], [-6.212, 1.793, -2.781], [-1.553, 4.483, -2.781], [-3.106, 1.793, -2.781], [-9.318, 0.0, -2.193], [-10.871, 2.69, -2.193], [-6.212, 5.38, -2.193], [-7.765, 2.69, -2.193], [-3.106, 5.38, -2.193], [-4.659, 2.69, -2.193], [0.0, 0.0, -2.193], [-1.553, 2.69, -2.193], [-9.318, 0.0, -0.294], [-10.871, 2.69, -0.294], [-6.212, 5.38, -0.294], [-7.765, 2.69, -0.294], [-3.106, 5.38, -0.294], [-4.659, 2.69, -0.294], [0.0, 0.0, -0.294], [-1.553, 2.69, -0.294], [-10.871, 4.483, 0.294], [0.0, 1.793, 0.294], [-7.765, 4.483, 0.294], [-9.318, 1.793, 0.294], [-4.659, 4.483, 0.294], [-6.212, 1.793, 0.294], [-1.553, 4.483, 0.294], [-3.106, 1.793, 0.294], [-10.871, 4.483, 2.193], [0.0, 1.793, 2.193], [-7.765, 4.483, 2.193], [-9.318, 1.793, 2.193], [-4.659, 4.483, 2.193], [-6.212, 1.793, 2.193], [-1.553, 4.483, 2.193], [-3.106, 1.793, 2.193], [-9.318, 0.0, 2.781], [-10.871, 2.69, 2.781], [-6.212, 5.38, 2.781], [-7.765, 2.69, 2.781], [-3.106, 5.38, 2.781], [-4.659, 2.69, 2.781], [0.0, 0.0, 2.781], [-1.553, 2.69, 2.781], [-9.318, 0.003, 4.689], [-10.871, 2.689, 4.687], [-6.213, 5.38, 4.683], [-7.767, 2.689, 4.685], [-3.104, 5.377, 4.685], [-4.66, 2.692, 4.687], [0.0, 0.001, 4.687], [-1.55, 2.692, 4.687], [-10.872, 4.482, 5.266], [0.001, 1.793, 5.273], [-7.766, 4.482, 5.264], [-9.319, 1.797, 5.276], [-4.661, 4.488, 5.267], [-6.215, 1.792, 5.265], [-1.55, 4.485, 5.272], [-3.104, 1.792, 5.258], [-3.103, 1.79, 7.16], [-7.768, 4.48, 7.17], [-10.868, 4.479, 7.173], [-6.212, 1.791, 7.171], [-4.664, 4.495, 7.178], [-0.002, 1.792, 7.186], [-1.545, 4.488, 7.186], [-9.318, 1.803, 7.192], [-4.653, 2.692, 7.719], [-9.318, 0.001, 7.738], [-1.562, 2.691, 7.747], [-3.104, 5.382, 7.749], [-6.229, 0.002, 7.76], [-7.752, 2.695, 7.764], [-12.405, 5.379, 7.767], [-10.881, 2.694, 7.771], [-4.628, 2.691, 9.62], [-9.324, 0.0, 9.648], [-1.607, 2.684, 9.667], [-3.1, 5.367, 9.678], [-7.714, 2.683, 9.691], [-6.275, 5.369, 9.69], [-12.359, 5.366, 9.696], [-10.91, 2.68, 9.702], [-4.685, 4.497, 10.244], [-9.31, 1.823, 10.246], [-1.525, 4.502, 10.269], [-6.144, 1.79, 10.298], [-0.061, 1.79, 10.307], [-3.137, 1.756, 10.311], [-7.817, 4.464, 10.345], [-10.818, 4.455, 10.357], [-9.235, 3.256, 12.379], [-5.008, 0.554, 12.383], [-1.015, 0.517, 12.418], [-5.063, 3.224, 12.406], [-9.222, 0.492, 12.387], [-0.964, 3.2, 12.407], [-7.157, 1.848, 13.618], [-11.292, 1.836, 13.648], [-11.335, 4.527, 13.696], [-7.114, 4.538, 13.726], [-3.012, 1.85, 13.726], [-3.023, 4.532, 13.825], [-9.226, 3.177, 15.206], [-9.225, 0.492, 15.188], [-5.099, 0.496, 15.231], [-5.096, 3.185, 15.242], [-0.93, 3.167, 15.224], [-0.93, 0.48, 15.257], [-7.165, 1.833, 16.566], [-11.287, 1.829, 16.6], [-3.014, 1.83, 16.595], [-7.173, 4.527, 16.634], [-11.282, 4.526, 16.605], [-3.006, 4.524, 16.668], [-5.091, 3.19, 18.074], [-9.232, 3.173, 18.019], [-0.924, 3.18, 18.017], [-5.094, 0.497, 18.034], [-9.243, 0.481, 18.073], [-0.917, 0.489, 18.11], [-7.174, 4.553, 19.526], [-11.29, 4.445, 19.506], [-2.995, 4.552, 19.535], [-7.172, 1.852, 19.403], [-11.288, 1.749, 19.541], [-3.003, 1.855, 19.411]]}, "structure_relaxed_in_r2scan": {"lattice_angstrom": [[0.0, 5.38, 0.0], [-12.424, 0.0, 0.0], [-1.979, -0.701, 35.478]], "species": ["Pt", "Pt", "Pt", "Pt", "Pt", "Pt", "Pt", "Pt", "In", "In", "In", "Pt", "Pt", "Pt", "In", "N", "N", "N", "N", "N", "N", "N", "N", "Al", "Al", "Al", "Al", "Al", "Al", "Al", "Al", "N", "N", "N", "N", "N", "N", "N", "N", "Al", "Al", "Al", "Al", "Al", "Al", "Al", "Al", "N", "N", "N", "N", "N", "N", "N", "N", "Al", "Al", "Al", "Al", "Al", "Al", "Al", "Al", "N", "N", "N", "N", "N", "N", "N", "N", "Al", "Al", "Al", "Al", "Al", "Al", "Al", "Al", "N", "N", "N", "N", "N", "N", "N", "N", "Al", "Al", "Al", "Al", "Al", "Al", "Al", "Al", "N", "N", "N", "N", "N", "N", "N", "N", "Al", "Al", "Al", "Al", "Al", "Al", "Al", "Al", "N", "N", "N", "N", "N", "N", "N", "N", "Al", "Al", "Al", "Al", "Al", "Al", "Al", "Al", "N", "N", "N", "N", "N", "N", "N", "N", "Al", "Al", "Al", "Al", "Al", "Al", "Al", "Al", "N", "N", "N", "N", "N", "N", "N", "N", "Al", "Al", "Al", "Al", "Al", "Al", "Al", "Al", "Pt", "Pt", "Pt", "Pt", "Pt", "Pt", "In", "In", "Pt", "Pt", "In", "Pt", "Pt", "Pt", "Pt", "Pt", "Pt", "Pt", "Pt", "Pt", "Pt", "In", "In", "In", "Pt", "Pt", "Pt", "Pt", "Pt", "Pt", "Pt", "Pt", "Pt", "In", "In", "In"], "cartesian_positions_angstrom": [[-3.117, 1.216, -14.685], [-11.417, 3.749, -14.661], [-7.231, 3.752, -14.66], [-3.118, 3.939, -14.539], [-7.407, 0.988, -14.318], [-11.232, 0.985, -14.306], [-0.92, 2.381, -13.314], [-5.304, 2.388, -13.318], [-9.316, 5.333, -12.555], [-5.827, 5.08, -12.444], [-0.389, 5.072, -12.443], [-7.956, 2.804, -12.314], [-10.683, 2.799, -12.316], [-3.107, 0.247, -12.283], [-3.111, 2.97, -11.865], [-9.318, 0.021, -10.306], [-6.182, 5.366, -10.272], [-0.031, 5.365, -10.272], [-7.761, 2.702, -10.237], [-10.875, 2.702, -10.239], [-4.573, 2.712, -10.128], [-1.639, 2.712, -10.131], [-3.106, 5.386, -10.12], [-6.166, 1.804, -9.751], [-0.047, 1.804, -9.753], [-7.76, 4.508, -9.717], [-10.876, 4.508, -9.718], [-9.318, 1.801, -9.712], [-4.66, 4.49, -9.589], [-1.553, 4.49, -9.59], [-3.106, 1.751, -9.473], [-6.214, 1.798, -7.803], [-12.421, 1.798, -7.804], [-10.868, 4.494, -7.799], [-7.767, 4.494, -7.799], [-9.318, 1.796, -7.796], [-1.547, 4.495, -7.701], [-4.666, 4.495, -7.7], [-3.106, 1.78, -7.624], [-7.766, 2.696, -7.209], [-10.87, 2.696, -7.209], [-9.318, 0.008, -7.198], [-6.228, 0.018, -7.175], [-12.408, 0.018, -7.176], [-4.682, 2.692, -7.149], [-1.53, 2.692, -7.149], [-3.106, 5.363, -7.1], [-9.318, 0.004, -5.288], [-10.868, 2.695, -5.293], [-6.223, 5.388, -5.271], [-7.768, 2.696, -5.292], [-3.106, 5.37, -5.222], [-4.673, 2.69, -5.251], [0.011, 0.008, -5.272], [-1.539, 2.69, -5.251], [-10.866, 4.485, -4.689], [0.011, 1.797, -4.679], [-7.77, 4.485, -4.689], [-9.318, 1.797, -4.696], [-4.671, 4.484, -4.675], [-6.223, 1.797, -4.679], [-1.541, 4.484, -4.675], [-3.106, 1.797, -4.682], [-10.871, 4.483, -2.781], [0.0, 1.793, -2.781], [-7.765, 4.483, -2.781], [-9.318, 1.793, -2.781], [-4.659, 4.483, -2.781], [-6.212, 1.793, -2.781], [-1.553, 4.483, -2.781], [-3.106, 1.793, -2.781], [-9.318, 0.0, -2.193], [-10.871, 2.69, -2.193], [-6.212, 5.38, -2.193], [-7.765, 2.69, -2.193], [-3.106, 5.38, -2.193], [-4.659, 2.69, -2.193], [0.0, 0.0, -2.193], [-1.553, 2.69, -2.193], [-9.318, 0.0, -0.294], [-10.871, 2.69, -0.294], [-6.212, 5.38, -0.294], [-7.765, 2.69, -0.294], [-3.106, 5.38, -0.294], [-4.659, 2.69, -0.294], [0.0, 0.0, -0.294], [-1.553, 2.69, -0.294], [-10.871, 4.483, 0.294], [0.0, 1.793, 0.294], [-7.765, 4.483, 0.294], [-9.318, 1.793, 0.294], [-4.659, 4.483, 0.294], [-6.212, 1.793, 0.294], [-1.553, 4.483, 0.294], [-3.106, 1.793, 0.294], [-10.871, 4.483, 2.193], [0.0, 1.793, 2.193], [-7.765, 4.483, 2.193], [-9.318, 1.793, 2.193], [-4.659, 4.483, 2.193], [-6.212, 1.793, 2.193], [-1.553, 4.483, 2.193], [-3.106, 1.793, 2.193], [-9.318, 0.0, 2.781], [-10.871, 2.69, 2.781], [-6.212, 5.38, 2.781], [-7.765, 2.69, 2.781], [-3.106, 5.38, 2.781], [-4.659, 2.69, 2.781], [0.0, 0.0, 2.781], [-1.553, 2.69, 2.781], [-9.317, -0.003, 4.687], [-10.871, 2.682, 4.682], [-6.21, 5.375, 4.681], [-7.763, 2.683, 4.68], [-3.104, 5.373, 4.684], [-4.658, 2.687, 4.688], [0.001, -0.004, 4.684], [-1.55, 2.687, 4.686], [-10.871, 4.473, 5.261], [0.002, 1.787, 5.27], [-7.762, 4.474, 5.26], [-9.316, 1.794, 5.269], [-4.659, 4.483, 5.268], [-6.212, 1.786, 5.264], [-1.549, 4.48, 5.27], [-3.102, 1.786, 5.259], [-3.101, 1.778, 7.159], [-7.762, 4.463, 7.157], [-10.868, 4.46, 7.159], [-6.207, 1.779, 7.169], [-4.661, 4.483, 7.176], [-0.002, 1.78, 7.179], [-1.543, 4.478, 7.179], [-9.314, 1.794, 7.177], [-4.649, 2.681, 7.726], [-9.315, -0.012, 7.715], [-1.559, 2.682, 7.746], [-3.1, 5.37, 7.757], [-6.23, -0.012, 7.76], [-7.75, 2.678, 7.767], [-12.399, 5.364, 7.761], [-10.877, 2.675, 7.771], [-4.619, 2.677, 9.62], [-9.317, -0.016, 9.592], [-1.598, 2.675, 9.653], [-3.094, 5.349, 9.672], [-7.711, 2.653, 9.687], [-6.278, 5.346, 9.674], [-12.344, 5.341, 9.672], [-10.905, 2.645, 9.693], [-4.686, 4.49, 10.249], [-9.304, 1.777, 10.262], [-1.508, 4.498, 10.275], [-6.134, 1.767, 10.288], [-0.063, 1.762, 10.297], [-3.122, 1.744, 10.293], [-7.838, 4.444, 10.302], [-10.788, 4.432, 10.293], [-9.248, 3.447, 12.342], [-4.999, 0.629, 12.391], [-1.041, 0.601, 12.446], [-5.052, 3.301, 12.436], [-9.231, 0.737, 12.538], [-0.99, 3.268, 12.426], [-7.121, 1.91, 13.681], [-11.346, 1.887, 13.717], [-11.344, 4.575, 13.706], [-7.141, 4.591, 13.689], [-3.025, 1.887, 13.772], [-3.013, 4.567, 13.827], [-9.261, 3.133, 15.197], [-9.258, 0.435, 15.306], [-5.116, 0.488, 15.238], [-5.108, 3.197, 15.277], [-0.916, 3.178, 15.257], [-0.916, 0.48, 15.32], [-7.195, 1.828, 16.573], [-11.29, 1.82, 16.692], [-3.013, 1.828, 16.6], [-7.192, 4.519, 16.652], [-11.295, 4.52, 16.676], [-3.004, 4.526, 16.692], [-5.099, 3.204, 18.089], [-9.243, 3.2, 18.041], [-0.932, 3.2, 18.049], [-5.104, 0.514, 18.018], [-9.249, 0.511, 18.172], [-0.929, 0.515, 18.193], [-7.185, 4.571, 19.544], [-11.3, 4.427, 19.594], [-3.0, 4.573, 19.56], [-7.147, 1.87, 19.421], [-11.3, 1.737, 19.659], [-3.045, 1.873, 19.428]]}}], "run_times": ["structure search with the learned potential PET-MAD, 3 runs (75 to 241 atoms): 371 to 1,399 s each on 16 vCPUs (AMD EPYC).", "r²SCAN relaxation in our DFT code, 2 runs (195 to 241 atoms): 429 to 497 s each on 16 vCPUs (Intel Xeon).", "r²SCAN single point in our DFT code (241 atoms): 2,856 s on 16 vCPUs (Intel Xeon).", "r²SCAN single point in our DFT code (195 atoms): 222 s on 16 vCPUs (Intel Xeon)."]}